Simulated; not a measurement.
{"formula": "Sc2IrGe2", "space_group": "P4/mbm", "property": "plasma frequency and Fermi velocity", "method": {"name": "r²SCAN", "program": "The DFT code and BoltzTraP2 26.3.1", "known_error": "In our tests on 28 metals, its plasma frequencies missed the measured ones by 13% in the median and were mostly too high, most of all in the magnets Fe and FeSn, at 1.7 and 2.6 times the measured."}, "notes": ["BoltzTraP2 interpolated the bands from 308 irreducible k-points. The sums over the Fermi surface are at 300 K, without spin–orbit coupling. The plasma frequency is Drude's, unscreened. All electrons are taken to have one mean free path λ, which isn't calculated. Correlations that make electrons heavier are left out."], "structure": {"cell": {"a": 6.457, "c": 4.152}, "sites": [["Sc", "4g", 0.1722, 0.6722, 0], ["Ir", "2b", 0, 0, 0.5], ["Ge", "4h", 0.3633, 0.8633, 0.5]], "relaxed_in": "r²SCAN", "starting_structure": "a calculated one from the Alexandria database"}, "values": {"plasma_frequency_eV": 3.37, "rms_fermi_velocity_1e5_m_per_s": 3.78, "resistivity_times_mean_free_path_1e-16_ohm_m2": 17.0, "lowest_plasma_frequency_eV": 3.02, "highest_plasma_frequency_eV": 3.98, "resistivity_times_mean_free_path_along_best_axis_1e-16_ohm_m2": 12.1, "resistivity_times_mean_free_path_along_worst_axis_1e-16_ohm_m2": 21.3}, "ground_state": {"method": "r²SCAN", "program": "dft", "energy_above_hull_meV_per_atom": 9, "magnetic_order": "none"}, "notes_on_the_results": {"notes": ["The plasma frequency is 3.02 eV in the ab plane and 3.98 along c, with a root mean square of 3.37. On their own k-mesh, these sums have 0.53 states per eV and atom at the Fermi level.", "The resistivity times λ is 21.3 × 10⁻¹⁶ Ω m² in the ab plane and 12.1 along c, with a harmonic mean of 17.0."]}, "run_times": {"this_property": ["r²SCAN single point with band energies (10 atoms, 250 k-points, bands at 54 k-points): 18 s on 4 vCPUs (AMD EPYC).", "r²SCAN single point with band energies, 4 runs (10 atoms, 250 k-points): from 6 s (bands at 126 k-points) to 13 s (bands at 320 k-points) on 16 vCPUs (AMD EPYC), summing to 41 s.", "BoltzTraP2, band interpolation and Boltzmann transport, 3 runs (10 atoms, 6 bands): from 3 s (54 irreducible k-points) to 3 s (308 irreducible k-points) on 4 vCPUs (AMD EPYC), summing to 9 s.", "Together these used 13 vCPU-minutes."]}}